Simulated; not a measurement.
{"formula": "KSrCrBr6", "space_group": "P-31c", "property": "relaxed structure and formation energy", "method": {"name": "r²SCAN+U+rVV10 (U = 1 eV on Cr)", "program": "dft", "known_error": "On oxides and halides with a U in our tests, it missed measured formation enthalpies by 0.03 eV per atom and volumes by 2% on average. Its competing phases and elements may have used any of our builds. Put on one zero, their energies agreed within 0.13 meV per atom in nine of ten, but about one magnetic run in fifty ended in another state."}, "notes": ["A learned potential took the relaxation's first steps, and DFT finished it. No distortion of lower symmetry was looked for, except any that an order of spins or orbitals brings, so the crystal may be unstable against one.", "The hull is built from a list of measured and predicted phases of these elements, in the same method. Most of those were relaxed by a learned potential and then loosely by DFT, which in a few left the potential's cell as it was.", "The energies of the metals with a U, and of O₂, F₂ and Cl₂, each have a shift that is fitted to measured formation enthalpies.", "The formation energy is relative to bcc K, fcc Sr (ferromagnetic in r²SCAN+rVV10, unlike the real metal; the moments lower that metal by about 8 meV per Sr atom), Cr's fitted energy and solid Br₂.", "Our list of phases has no other structure of this formula, so none was compared.", "In our tests on five chlorides and bromides, the gap in r²SCAN with a U was up to 1.5 eV too narrow.", "r²SCAN+U+rVV10 can choose the wrong magnetic order, or give one to a crystal that really has none."], "caution": "Some of these results are doubtful; see the notes after them.", "structure": {"cell": {"a": 7.347, "c": 12.895}, "sites": [["K", "2b", 0, 0, 0], ["Sr", "2c", "1/3", "2/3", 0.25], ["Cr", "2d", "2/3", "1/3", 0.25], ["Br", "12i", 0.0515, 0.3922, 0.6341]], "relaxed_in": "r²SCAN+U+rVV10 (U = 1 eV on Cr)", "before_relaxation": {"source": "a calculated one from the Alexandria database", "space_group": "P-31c", "cell": {"a": 7.415, "c": 13.79}, "sites": [["K", "2b", 0, 0, 0], ["Sr", "2c", "1/3", "2/3", 0.25], ["Cr", "2d", "2/3", "1/3", 0.25], ["Br", "12i", 0.0525, 0.3936, 0.641]]}}, "values": {"formation_energy_eV_per_atom": -1.639, "energy_above_hull_meV_per_atom": 62, "band_gap_eV": 2.36, "gap_is_direct": false, "least_direct_gap_eV": 2.37, "density_g_per_cm3": 3.63, "volume_Å3_per_atom": 33.49, "magnetic_order": "ferromagnetic", "kind_of_order_is_decided_in_this_method": false, "net_moment_μB_per_formula_unit": 3.0, "dimensions_of_bonding": 3, "is_polar": false, "nearest_neighbours_Å": {"Cr–Br": 2.53, "Sr–Br": 3.03, "K–Br": 3.22}, "neighbours": {"K": "6 Br at 3.22 Å [KBr₆ octahedron, angles 86 to 94°]", "Sr": "6 Br at 3.03 Å [SrBr₆ octahedron, angles 72 to 98°]", "Cr": "6 Br at 2.53 Å [CrBr₆ octahedron]", "Br": "1 Cr at 2.53 Å, 1 Sr at 3.03 Å and 1 K at 3.22 Å"}, "lowest_mixture_of_other_formulas": [{"formula": "KSr2Br5", "space_group": "P2_1/c", "share_of_atoms": 0.444, "formation_energy_eV_per_atom": -2.334, "structure_is_from": "the Materials Project"}, {"formula": "CrBr3", "space_group": "R-3", "share_of_atoms": 0.296, "formation_energy_eV_per_atom": -0.996, "structure_is_from": "the Materials Project"}, {"formula": "K3Cr2Br9", "space_group": "P6_3/mmc", "share_of_atoms": 0.259, "formation_energy_eV_per_atom": -1.422, "structure_is_by_analogy": true}], "energy_above_that_mixture_meV_per_atom": 62}, "notes_on_the_results": {"notes": ["Through its 6 Br, Sr shares edges with 3 Cr. Through its 6 Br, Cr shares edges with 3 Sr. That count leaves out K.", "The magnetic order is undecided, since the lowest states are too close to rank with confidence. The spins lie 7.3 Å or more apart and hardly couple, so they would be paramagnetic at all but the lowest temperatures.", "Occupations of the d shells' natural orbitals, out of 1 for each spin, with U = 1 eV on Cr: Cr, majority 0.99 × 3, 0.42 × 2 and minority 0.25 × 2, 0.07 × 3.", "The band gap is indirect, from a point near k = (0.22, 0.17, 0) to a point near k = (0.67, −0.33, 0.33). At their nearest, the two edges' k-points lie 0.29 Å⁻¹ apart. Both edges of the gap belong to the majority spin. The least direct gap within one spin lies at M. Here k is in the reciprocal axes of the conventional cell."]}, "run_times": {"relaxation_and_ground_state": ["The learned potential PET-OMat, first guess at the structure, which DFT may not use (18 atoms): 9 s on 4 vCPUs (AMD EPYC).", "r²SCAN+U+rVV10 single point, 4 runs (18 atoms, 18 k-points): from 20 s (light settings) to 42 s (spin-polarised) on 4 vCPUs (Intel Xeon), summing to 2.2 min.", "r²SCAN+U+rVV10 single point, 8 runs (spin-polarised): from 10 s (36 atoms, 16 k-points, light settings) to 68 s (36 atoms, 54 k-points) on 16 vCPUs, summing to 3.8 min.", "r²SCAN+U+rVV10 relaxation (18 atoms, 18 k-points, spin-polarised, 7 steps): 44 s on 16 vCPUs (AMD EPYC).", "r²SCAN+U+rVV10 single point with band energies, 2 runs (18 atoms, 108 k-points, bands at 27 k-points, spin-polarised): 44 to 50 s each on 16 vCPUs (Intel Xeon).", "Together these used 1.8 vCPU-hours."]}}